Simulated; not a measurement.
{"formula": "Ba3SiBr2", "space_group": "C2/m", "property": "relaxed structure and formation energy", "method": {"name": "r²SCAN+rVV10", "program": "dft"}, "notes": ["A learned potential took the relaxation's first steps, and DFT finished it. No distortion of lower symmetry was looked for, except any that an order of spins or orbitals brings, so the crystal may be unstable against one.", "The hull is built from a list of measured and predicted phases of these elements, in the same method. Most of those were relaxed by a learned potential and then loosely by DFT, which in a few left the potential's cell as it was.", "A label such as Ba1 counts that element's sites, in the structure's order.", "The formation energy is relative to bcc Ba, diamond Si and solid Br₂."], "caution": "Some of these results are doubtful; see the notes after them.", "values": {"formation_energy_eV_per_atom": -1.527, "energy_above_hull_meV_per_atom": 0, "cohesive_energy_eV_per_atom": 3.94, "band_gap_eV": 0.22, "gap_is_direct": false, "least_direct_gap_eV": 0.36, "density_g_per_cm3": 4.26, "volume_Å3_per_atom": 38.95, "magnetic_order": "none", "dimensions_of_bonding": 3, "is_polar": false, "nearest_neighbours_Å": {"Ba–Si": 3.22, "Ba–Br": 3.36}, "neighbours": {"Ba1": "2 Si at 3.23 Å and 4 Br (1 at 3.36, 1 at 3.43 and 2 at 3.48 Å)", "Ba2": "2 Si at 3.22 and 3.23 Å and 4 Br (1 at 3.44, 1 at 3.46 and 2 at 3.56 Å)", "Si": "6 Ba (2 at 3.22 and 4 at 3.23 Å) [octahedron, angles 83 to 93°]", "Br1": "6 Ba (2 at 3.43 and 4 at 3.46 Å) [BrBa₆ octahedron, angles 84 to 96°]", "Br2": "6 Ba (2 at 3.36 and 4 at 3.56 Å) [BrBa₆ octahedron, angles 85 to 95°]", "Br3": "6 Ba (2 at 3.44, 2 at 3.48 and 2 at 3.56 Å) [BrBa₆ octahedron, angles 84 to 99°]"}, "lowest_mixture_of_other_formulas": [{"formula": "BaBr2", "space_group": "Pnma", "share_of_atoms": 0.5, "formation_energy_eV_per_atom": -2.556, "structure_is_from": "the Materials Project"}, {"formula": "Ba2Si", "space_group": "Pnma", "share_of_atoms": 0.5, "formation_energy_eV_per_atom": -0.471, "structure_is_from": "the Materials Project"}], "energy_above_that_mixture_meV_per_atom": -13}, "structure": {"cell": {"a": 8.362, "b": 14.45, "c": 8.211, "beta": 109.58}, "sites": [["Ba", "4i", 0.2787, 0, 0.775], ["Ba", "8j", 0.2459, 0.3226, 0.7697], ["Si", "4g", 0, 0.332, 0], ["Br", "2a", 0, 0, 0], ["Br", "2d", 0, 0.5, 0.5], ["Br", "4h", 0, 0.1567, 0.5]], "relaxed_in": "r²SCAN+rVV10", "before_relaxation": {"source": "a calculated one from the Alexandria database", "space_group": "C2/m", "cell": {"a": 8.441, "b": 14.605, "c": 8.46, "beta": 109.31}, "sites": [["Ba", "4i", 0.283, 0, 0.7779], ["Ba", "8j", 0.2465, 0.321, 0.7759], ["Si", "4g", 0, 0.3327, 0], ["Br", "2a", 0, 0, 0], ["Br", "2d", 0, 0.5, 0.5], ["Br", "4h", 0, 0.1596, 0.5]]}}, "notes_on_the_results": {"notes": ["With a gap as narrow as this crystal's, r²SCAN+rVV10 can put the wrong valley lowest, as it does in Ge.", "Through its 4 Br, each Ba shares edges with 5 Ba, and corners with 10 Ba (Ba–Br–Ba 84 to 180°). That count leaves out Si.", "Another structure of this formula, one built by analogy with a form of Ba₃SiI₂, in space group Fddd, is level with the crystal, and has nearly the same volume.", "No moments survive from a start with parallel spins.", "The band gap is indirect, from a point near k = (0.66, 0.03, −0.31) to the zone-boundary point k = (0.5, 0.5, −0.5). The least direct gap lies at a point near k = (0.57, 0.29, −0.46). Here k is in the reciprocal axes of the conventional cell.", "In r²SCAN+rVV10, a gap as narrow as this crystal's is often half the real one, or less."], "on_the_method": {"known_error": "On compounds with a large volume per atom in our tests, it missed measured formation enthalpies by 0.06 eV per atom and volumes by 1.7% on average. Its competing phases and elements may have used any of our builds. Put on one zero, their energies agreed within 0.13 meV per atom in nine of ten, but about one magnetic run in fifty ended in another state."}}, "run_times": {"relaxation_and_ground_state": ["The learned potential PET-MAD, first guess at the structure, which DFT may not use (12 atoms): 10 s on 4 vCPUs (AMD EPYC).", "r²SCAN+rVV10 single point, 3 runs (12 atoms, 3×3×3 k-mesh): from 14 s (light settings) to 33 s (spin-polarised) on 4 vCPUs (Intel Xeon), summing to 67 s.", "r²SCAN+rVV10 relaxation, 2 runs (12 atoms): 14 s (100 k-points, 2 steps) and 21 s (36 k-points, 7 steps) on 16 vCPUs (Intel Xeon).", "r²SCAN+rVV10 single point with band energies, 3 runs (12 atoms, 60 k-points): from 11 s (bands at 34 k-points) to 46 s (bands at 120 k-points) on 16 vCPUs (Intel Xeon), summing to 79 s.", "Together these used 36 vCPU-minutes."]}}